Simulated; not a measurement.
{"formula": "CaLa3Y3", "space_group": "P-1", "property": "electric field gradients and quadrupole couplings", "method": {"name": "r²SCAN", "program": "dft", "known_error": "In our tests on 74 crystals, none a known magnet or with a U, 83 quadrupole couplings lay typically 10% from the measured ones, but small ones can be far off, and in four salts with nearly degenerate d orbitals Fe's Mössbauer splittings were mostly 1.6 to 3 times too large."}, "notes": ["The gradients are for atoms at rest. Vzz is the tensor's principal value of largest size. A coupling is the size of eQVzz/h, for the isotope's tabulated quadrupole moment Q (Stone, IAEA, INDC(NDS)-0833, 2021). A site's number counts its element's sites in the structure's order.", "The gradients are those of the magnetic state, whose order, uneven filling of the orbitals or slight distortion can give a site a gradient or an asymmetry that the structure's symmetry forbids. Where it makes a site's atoms differ, the largest is given. An NQR line leaves out the hyperfine field of that order, which would split it."], "caution": "Some of these results are doubtful; see the notes after them.", "structure": {"cell": {"a": 6.527, "b": 8.853, "c": 9.603, "alpha": 85.25, "beta": 90.03, "gamma": 68.8}, "sites": [["Ca", "2i", 0.0491, 0.0772, 0.3233], ["La", "2i", 0.0981, 0.6362, 0.3932], ["La", "2i", 0.1999, 0.7783, 0.0406], ["La", "2i", 0.3785, 0.0744, 0.8177], ["Y", "2i", 0.2384, 0.3619, 0.1016], ["Y", "2i", 0.3336, 0.5024, 0.7486], ["Y", "2i", 0.4646, 0.2228, 0.4609]], "relaxed_in": "r²SCAN", "starting_structure": "a calculated one from the Alexandria database"}, "values": {"sites": {"Ca": {"Vzz_1e21_V_per_m2": 0.67, "asymmetry": 0.73, "isotope": "43Ca", "quadrupole_coupling_size_MHz": 0.663, "highest_NQR_line_MHz": 0.134}, "La1": {"Vzz_1e21_V_per_m2": 6.52, "asymmetry": 0.18, "Vzz_axis": "at 44° to its shortest bond (to Y)", "isotope": "139La", "quadrupole_coupling_size_MHz": 32.5, "highest_NQR_line_MHz": 6.94}, "La2": {"Vzz_1e21_V_per_m2": 4.61, "asymmetry": 0.49, "Vzz_axis": "towards a neighbouring La", "isotope": "139La", "quadrupole_coupling_size_MHz": 23.0, "highest_NQR_line_MHz": 4.8}, "La3": {"Vzz_1e21_V_per_m2": -4.11, "asymmetry": 0.46, "Vzz_axis": "at 78° to its shortest bond (to Y)", "isotope": "139La", "quadrupole_coupling_size_MHz": 20.5, "highest_NQR_line_MHz": 4.29}, "Y1": {"Vzz_1e21_V_per_m2": 3.34, "asymmetry": 0.63}, "Y2": {"Vzz_1e21_V_per_m2": 3.59, "asymmetry": 0.45}, "Y3": {"Vzz_1e21_V_per_m2": -1.21, "asymmetry": 0.89}}}, "ground_state": {"method": "r²SCAN", "program": "dft", "energy_above_hull_meV_per_atom": 48, "magnetic_order": "antiferromagnetic"}, "notes_on_the_results": {"notes": ["At Ca, Y1, Y2 and Y3, a coarser mesh of k-points may change the gradient by up to a quarter, or by 0.04 × 10²¹ V/m² where it is small.", "Where the asymmetry is near 1, Vzz's sign and axis say little.", "The remaining notes are on the crystal's structure and ground state.", "DFT often gives a metal weak moments that the real one lacks, so this one's may not be real."]}, "run_times": {"this_property": ["r²SCAN single point with electric field gradients, with its SCF unconverged, 3 runs (28 atoms, spin-polarised): from 17 min (60 k-points) to 90 min (120 k-points) on 16 vCPUs (AMD EPYC), summing to 2.5 h.", "r²SCAN single point with electric field gradients, 3 runs (28 atoms, spin-polarised): from 21 min (60 k-points) to 44 min (120 k-points) on 32 vCPUs, summing to 98 min.", "Together these used 93 vCPU-hours."]}}